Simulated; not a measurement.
{"formula": "Cu2ZnSiTe4", "space_group": "I-42m", "property": "shifts of the vibrations at Γ with pressure", "method": {"name": "harmonic modes at Γ, from force constants by displacements in r²SCAN+rVV10, in cells with 2% less and more volume, with the shape and atoms relaxed", "program": "The DFT code, with our own scripts for the modes and their slopes", "known_error": "In our tests on 14 insulators without moments, half of 62 measured slopes, all under 10 cm⁻¹ per GPa, were met within 0.4, and nine in ten within 1.1."}, "notes": ["A Grüneisen parameter is −d ln ν/d ln V, and a slope is that times the frequency over the bulk modulus, both at zero pressure and 0 K.", "In our tests, two codes' Grüneisen parameters differed by up to 0.15 for lines above 170 cm⁻¹, and mostly by up to 0.4 for those from 90 to 150, and none under 90 was compared. For a line near 90 cm⁻¹ that pressure softens fast, they were −5.9 and −4.4.", "Polar modes are taken at their transverse frequencies.", "The values leave out spin–orbit coupling.", "The remaining notes are on the crystal's structure and ground state.", "r²SCAN+rVV10 puts Cu's and Ag's filled d levels too high, so such a compound's gap is typically 0.6 to 1.1 eV too narrow, and can close.", "With spin–orbit coupling a gap in r²SCAN+rVV10 is usually too narrow, so it needn't be nearer the real one than the gap without."], "structure": {"cell": {"a": 5.947, "c": 11.842}, "sites": [["Cu", "4d", 0, 0.5, 0.25], ["Zn", "2a", 0, 0, 0], ["Si", "2b", 0, 0, 0.5], ["Te", "8i", 0.2422, 0.2422, 0.3703]], "relaxed_in": "r²SCAN+rVV10", "starting_structure": "a calculated one from the Materials Project"}, "values": {"highest_mode_slope_cm-1_per_GPa": 6.7, "highest_mode_gruneisen_parameter": 1.15, "least_gruneisen_parameter_of_modes_from_50_cm-1": -1.5, "modes": [{"frequency_cm-1": 55, "symmetry": "E", "allowed_in": "Raman and infrared", "gruneisen_parameter": -1.5, "slope_cm-1_per_GPa": -1.4, "kinetic_energy_and_motion": "Te 58%, Cu 21%, Zn 20%"}, {"frequency_cm-1": 71, "symmetry": "B1", "allowed_in": "Raman", "gruneisen_parameter": 0.2, "slope_cm-1_per_GPa": 0.3, "kinetic_energy_and_motion": "Cu 57%, Te 43%"}, {"frequency_cm-1": 86, "symmetry": "E", "allowed_in": "Raman and infrared", "gruneisen_parameter": -0.2, "slope_cm-1_per_GPa": -0.2, "kinetic_energy_and_motion": "Te 66%, Cu 26%"}, {"frequency_cm-1": 87, "symmetry": "B2", "allowed_in": "Raman and infrared", "gruneisen_parameter": 0.1, "slope_cm-1_per_GPa": 0.1, "kinetic_energy_and_motion": "Te 57%, Zn 35%"}, {"frequency_cm-1": 136, "symmetry": "A1", "allowed_in": "Raman", "gruneisen_parameter": 1.4, "slope_cm-1_per_GPa": 3.2, "kinetic_energy_and_motion": "Te 100%"}, {"frequency_cm-1": 142, "symmetry": "A2", "allowed_in": "neither Raman nor infrared", "gruneisen_parameter": 1.6, "slope_cm-1_per_GPa": 3.9, "kinetic_energy_and_motion": "Te 100%"}, {"frequency_cm-1": 153, "symmetry": "A1", "allowed_in": "Raman", "gruneisen_parameter": 1.5, "slope_cm-1_per_GPa": 3.7, "kinetic_energy_and_motion": "Te 100%"}, {"frequency_cm-1": 155, "symmetry": "E", "allowed_in": "Raman and infrared", "gruneisen_parameter": 2.1, "slope_cm-1_per_GPa": 5.5, "kinetic_energy_and_motion": "Zn 43%, Cu 42%"}, {"frequency_cm-1": 156, "symmetry": "B2", "allowed_in": "Raman and infrared", "gruneisen_parameter": 2.2, "slope_cm-1_per_GPa": 5.8, "kinetic_energy_and_motion": "Cu 80%, Te 16%; stretches Cu–Te"}, {"frequency_cm-1": 175, "symmetry": "E", "allowed_in": "Raman and infrared", "gruneisen_parameter": 2.43, "slope_cm-1_per_GPa": 7.1, "kinetic_energy_and_motion": "Te 41%, Cu 33%, Zn 25%; stretches Cu–Te"}, {"frequency_cm-1": 184, "symmetry": "E", "allowed_in": "Raman and infrared", "gruneisen_parameter": 2.33, "slope_cm-1_per_GPa": 7.2, "kinetic_energy_and_motion": "Cu 60%, Te 40%; stretches Cu–Te"}, {"frequency_cm-1": 185, "symmetry": "B2", "allowed_in": "Raman and infrared", "gruneisen_parameter": 1.99, "slope_cm-1_per_GPa": 6.2, "kinetic_energy_and_motion": "Zn 51%, Te 47%"}, {"frequency_cm-1": 189, "symmetry": "B1", "allowed_in": "Raman", "gruneisen_parameter": 2.19, "slope_cm-1_per_GPa": 6.9, "kinetic_energy_and_motion": "Te 57%, Cu 43%; stretches Cu–Te"}, {"frequency_cm-1": 324, "symmetry": "E", "allowed_in": "Raman and infrared", "gruneisen_parameter": 1.21, "slope_cm-1_per_GPa": 6.5, "kinetic_energy_and_motion": "Si 89%; stretches Si–Te"}, {"frequency_cm-1": 352, "symmetry": "B2", "allowed_in": "Raman and infrared", "gruneisen_parameter": 1.15, "slope_cm-1_per_GPa": 6.7, "kinetic_energy_and_motion": "Si 88%; stretches Si–Te"}], "bulk_modulus_GPa": 60, "percent_change_of_axes_for_1_percent_of_volume": {"a": 0.34, "c": 0.32}}, "ground_state": {"method": "r²SCAN+rVV10", "program": "dft", "energy_above_hull_meV_per_atom": 11, "magnetic_order": "none"}, "notes_on_the_results": {"notes": ["A separate calculation of its harmonic spectrum, by frozen waves, found no imaginary mode at its own wavevectors."]}, "run_times": {"this_property": ["r²SCAN+rVV10 relaxation in a fixed cell, 5 runs (8 atoms, 200 k-points): from 9 s (2 steps) to 12 s (3 steps) on 16 vCPUs (AMD EPYC), summing to 50 s.", "r²SCAN+rVV10 finite-difference Γ-point phonons with their ground state, 4 runs (8 atoms): from 71 s (200 k-points) to 5.0 min (800 k-points) on 16 vCPUs (AMD EPYC), summing to 15 min.", "Together these used 4.1 vCPU-hours."]}}